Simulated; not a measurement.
{"material": "amorphous Tb₀.₈Mg₀.₂O₁.₄ on GaN", "family": "amorphous insulators on GaN and silicon carbide", "design": {"channel": "GaN", "host": "Tb", "guest": "Mg", "share": 0.2, "nitrogen": 0}, "what": "one periodic stack of amorphous Tb₀.₈Mg₀.₂O₁.₄ and GaN(0001), with two interfaces", "formula": "Ga120Mg9Tb36H18N120O72", "method": "Quenched from the melt with the learned potential PET-MAD, and partly relaxed in r²SCAN (our DFT code) with the channel's inner planes held. The barriers use this stack's line-up, HSE06 edges for the channel, and dielectric-dependent PBE0 edges for the vibrating glass. The channel is two mirrored halves, whose backs are capped with hydrogen and face each other across a gap.", "check_against_measurements": {"summary": "Barriers for holes were compared with 18 photoemission values from three groups, mostly of simple oxides on GaN. A change of insulator within one group's values was 0.63 eV off, against 1.03 eV for predicting no change, but among the metal oxides alone it was hardly better than predicting no change. Barriers for electrons failed the same check (1.6 eV off, no better than no change), and oxynitrides, the interface's own dipole and the other properties are unchecked.", "properties": {"barrier for holes": {"bar": "missed, with an error in a change of 0.63 eV, where 0.5 was allowed and predicting no change gives 1.03", "least_change_taken_as_resolved": "0.65 eV"}}, "failed": {"barrier for electrons": "an error in a change of 1.63 eV, against a bar of 0.50 and 1.60 for predicting no change"}}, "known_limit": "Against 12 measured cases on GaN and SiC, ten of this method's conduction edges were within about 0.8 eV, as often high as low. MgO's was about 3 eV too low, and that of an oxide of Al and Ti 1.5 eV too high. So a change in the barrier for electrons between insulators was no better than predicting none. Where our DFT code holds a lanthanide's 4f shell in the core, it uses pslibrary's PAW files with an added f projector. That projector was set by agreement with VASP, so a repeat in VASP isn't wholly independent.", "caveats": ["The learned potential treated Tb as Y. DFT has Tb with its 4f shell in the core, so the edges leave out any 4f levels.", "By our own rule, a cell is partly crystallised if its cations' strongest Bragg peak is over half a perfect crystal's. Glassy ones have 0.15 to 0.4 of it, and some lie between.", "The hybrid's gaps of these glasses can miss those of real films by about 2 eV either way. Silica's is 9.9 eV against a measured 8.9 (Afanas'ev and Stesmans, 2000), and MgO's barriers on GaN are 2.3 eV for holes and 0.1 for electrons, against a measured 1.2 and 2.8 (Supardan and colleagues, 2019)."], "quench_ps": 13.8, "partly_crystallised": false, "strongest_bragg_peak_of_the_cations": 0.421, "barriers_ev": {"electrons": 0.844, "holes": 1.448}, "r2scan_gap_at_one_k_point_ev": 2.168, "largest_force_left_ev_angstrom": 0.126, "structure_from_learned_potential": {"lattice_angstrom": [[9.567, 5.524, 0.0], [-9.567, 5.524, 0.0], [0.0, 0.0, 47.94]], "sites_fractional": [["Ga", 0.0035, 0.5019, 0.5836], ["Ga", 0.1694, 0.837, 0.5834], ["Ga", 0.0011, 0.0046, 0.5848], ["Ga", 0.1683, 0.3333, 0.5875], ["Ga", 0.3305, 0.6653, 0.586], ["Ga", 0.3405, 0.1664, 0.5865], ["Ga", 0.5004, 0.4951, 0.5875], ["Ga", 0.6568, 0.824, 0.5874], ["Ga", 0.5019, 0.0009, 0.5847], ["Ga", 0.6734, 0.3411, 0.5834], ["Ga", 0.8409, 0.6746, 0.5876], ["Ga", 0.8339, 0.1683, 0.5769], ["N", 0.1693, 0.6691, 0.571], ["N", 0.3379, 0.0027, 0.5708], ["N", 0.1715, 0.169, 0.5728], ["N", 0.3343, 0.5003, 0.5728], ["N", 0.4982, 0.8313, 0.5721], ["N", 0.5031, 0.3343, 0.5715], ["N", 0.6685, 0.6651, 0.5736], ["N", 0.8263, 0.9954, 0.5725], ["N", 0.6676, 0.1692, 0.5706], ["N", 0.8398, 0.5087, 0.5712], ["N", 0.0018, 0.8388, 0.5715], ["N", 0.0032, 0.3327, 0.5709], ["Ga", 0.168, 0.6676, 0.5308], ["Ga", 0.3338, 0.001, 0.5308], ["Ga", 0.1682, 0.1676, 0.5319], ["Ga", 0.3339, 0.5001, 0.532], ["Ga", 0.4996, 0.8324, 0.5315], ["Ga", 0.4994, 0.3336, 0.5313], ["Ga", 0.6668, 0.6655, 0.5323], ["Ga", 0.8321, 0.9968, 0.5306], ["Ga", 0.6645, 0.1667, 0.5298], ["Ga", 0.8344, 0.5022, 0.531], ["Ga", 0.9996, 0.8331, 0.5311], ["Ga", 0.0029, 0.3353, 0.53], ["N", 0.0, 0.5, 0.5177], ["N", 0.1667, 0.8333, 0.5177], ["N", 0.0, 0.0, 0.5177], ["N", 0.1667, 0.3333, 0.5177], ["N", 0.3333, 0.6667, 0.5177], ["N", 0.3333, 0.1667, 0.5177], ["N", 0.5, 0.5, 0.5177], ["N", 0.6667, 0.8333, 0.5177], ["N", 0.5, 0.0, 0.5177], ["N", 0.6667, 0.3333, 0.5177], ["N", 0.8333, 0.6667, 0.5177], ["N", 0.8333, 0.1667, 0.5177], ["Ga", 0.0, 0.5, 0.4769], ["Ga", 0.1667, 0.8333, 0.4769], ["Ga", 0.0, 0.0, 0.4769], ["Ga", 0.1667, 0.3333, 0.4769], ["Ga", 0.3333, 0.6667, 0.4769], ["Ga", 0.3333, 0.1667, 0.4769], ["Ga", 0.5, 0.5, 0.4769], ["Ga", 0.6667, 0.8333, 0.4769], ["Ga", 0.5, 0.0, 0.4769], ["Ga", 0.6667, 0.3333, 0.4769], ["Ga", 0.8333, 0.6667, 0.4769], ["Ga", 0.8333, 0.1667, 0.4769], ["N", 0.1667, 0.6667, 0.4636], ["N", 0.3333, 1.0, 0.4636], ["N", 0.1667, 0.1667, 0.4636], ["N", 0.3333, 0.5, 0.4636], ["N", 0.5, 0.8333, 0.4636], ["N", 0.5, 0.3333, 0.4636], ["N", 0.6667, 0.6667, 0.4636], ["N", 0.8333, 1.0, 0.4636], ["N", 0.6667, 0.1667, 0.4636], ["N", 0.8333, 0.5, 0.4636], ["N", 0.0, 0.8333, 0.4636], ["N", 1.0, 0.3333, 0.4636], ["Ga", 0.1667, 0.6667, 0.4227], ["Ga", 0.3333, 1.0, 0.4227], ["Ga", 0.1667, 0.1667, 0.4227], ["Ga", 0.3333, 0.5, 0.4227], ["Ga", 0.5, 0.8333, 0.4227], ["Ga", 0.5, 0.3333, 0.4227], ["Ga", 0.6667, 0.6667, 0.4227], ["Ga", 0.8333, 1.0, 0.4227], ["Ga", 0.6667, 0.1667, 0.4227], ["Ga", 0.8333, 0.5, 0.4227], ["Ga", 0.0, 0.8333, 0.4227], ["Ga", 1.0, 0.3333, 0.4227], ["N", 0.0, 0.5, 0.4094], ["N", 0.1667, 0.8333, 0.4094], ["N", 0.0, 0.0, 0.4094], ["N", 0.1667, 0.3333, 0.4094], ["N", 0.3333, 0.6667, 0.4094], ["N", 0.3333, 0.1667, 0.4094], ["N", 0.5, 0.5, 0.4094], ["N", 0.6667, 0.8333, 0.4094], ["N", 0.5, 0.0, 0.4094], ["N", 0.6667, 0.3333, 0.4094], ["N", 0.8333, 0.6667, 0.4094], ["N", 0.8333, 0.1667, 0.4094], ["Ga", 0.0, 0.5, 0.3686], ["Ga", 0.1667, 0.8333, 0.3686], ["Ga", 0.0, 0.0, 0.3686], ["Ga", 0.1667, 0.3333, 0.3686], ["Ga", 0.3333, 0.6667, 0.3686], ["Ga", 0.3333, 0.1667, 0.3686], ["Ga", 0.5, 0.5, 0.3686], ["Ga", 0.6667, 0.8333, 0.3686], ["Ga", 0.5, 0.0, 0.3686], ["Ga", 0.6667, 0.3333, 0.3686], ["Ga", 0.8333, 0.6667, 0.3686], ["Ga", 0.8333, 0.1667, 0.3686], ["N", 0.1667, 0.6667, 0.3552], ["N", 0.3333, 1.0, 0.3552], ["N", 0.1667, 0.1667, 0.3552], ["N", 0.3333, 0.5, 0.3552], ["N", 0.5, 0.8333, 0.3552], ["N", 0.5, 0.3333, 0.3552], ["N", 0.6667, 0.6667, 0.3552], ["N", 0.8333, 1.0, 0.3552], ["N", 0.6667, 0.1667, 0.3552], ["N", 0.8333, 0.5, 0.3552], ["N", 0.0, 0.8333, 0.3552], ["N", 1.0, 0.3333, 0.3552], ["H", 0.3333, 1.0, 0.3339], ["H", 0.1667, 0.1667, 0.3339], ["H", 0.3333, 0.5, 0.3339], ["H", 0.5, 0.8333, 0.3339], ["H", 0.6667, 0.6667, 0.3339], ["H", 0.6667, 0.1667, 0.3339], ["H", 0.8333, 0.5, 0.3339], ["H", 0.0, 0.8333, 0.3339], ["H", 1.0, 0.3333, 0.3339], ["Ga", 0.0025, 0.4927, 0.0006], ["Ga", 0.1625, 0.8244, 0.9994], ["Ga", 0.0053, 0.0013, 0.9978], ["Ga", 0.1675, 0.3357, 0.0012], ["Ga", 0.3372, 0.6661, 0.9959], ["Ga", 0.3301, 0.1645, 0.0024], ["Ga", 0.4994, 0.4974, 0.998], ["Ga", 0.6713, 0.8335, 0.0004], ["Ga", 0.5021, 0.0012, 0.0001], ["Ga", 0.6694, 0.3321, 0.9991], ["Ga", 0.836, 0.6639, 0.9997], ["Ga", 0.8369, 0.1662, 0.0033], ["N", 0.1708, 0.6632, 0.0125], ["N", 0.3304, 0.9948, 0.0129], ["N", 0.1652, 0.1664, 0.0142], ["N", 0.3388, 0.5038, 0.0127], ["N", 0.502, 0.8324, 0.012], ["N", 0.5018, 0.3325, 0.0128], ["N", 0.6672, 0.6636, 0.0123], ["N", 0.8372, 0.9966, 0.0137], ["N", 0.6664, 0.1659, 0.014], ["N", 0.8352, 0.4973, 0.0132], ["N", 0.0009, 0.8333, 0.0127], ["N", 0.0021, 0.3317, 0.0157], ["Ga", 0.1681, 0.6662, 0.0534], ["Ga", 0.3326, 0.9986, 0.054], ["Ga", 0.1654, 0.1663, 0.0544], ["Ga", 0.3349, 0.5016, 0.0534], ["Ga", 0.4996, 0.8324, 0.0533], ["Ga", 0.5009, 0.3341, 0.0538], ["Ga", 0.6666, 0.6659, 0.0535], ["Ga", 0.8344, 0.9991, 0.0542], ["Ga", 0.6661, 0.1668, 0.0544], ["Ga", 0.8336, 0.4995, 0.0539], ["Ga", 0.0002, 0.8339, 0.0536], ["Ga", 0.0008, 0.3338, 0.0553], ["N", 0.0, 0.5, 0.0675], ["N", 0.1667, 0.8333, 0.0675], ["N", 0.0, 0.0, 0.0675], ["N", 0.1667, 0.3333, 0.0675], ["N", 0.3333, 0.6667, 0.0675], ["N", 0.3333, 0.1667, 0.0675], ["N", 0.5, 0.5, 0.0675], ["N", 0.6667, 0.8333, 0.0675], ["N", 0.5, 0.0, 0.0675], ["N", 0.6667, 0.3333, 0.0675], ["N", 0.8333, 0.6667, 0.0675], ["N", 0.8333, 0.1667, 0.0675], ["Ga", 0.0, 0.5, 0.1083], ["Ga", 0.1667, 0.8333, 0.1083], ["Ga", 0.0, 0.0, 0.1083], ["Ga", 0.1667, 0.3333, 0.1083], ["Ga", 0.3333, 0.6667, 0.1083], ["Ga", 0.3333, 0.1667, 0.1083], ["Ga", 0.5, 0.5, 0.1083], ["Ga", 0.6667, 0.8333, 0.1083], ["Ga", 0.5, 0.0, 0.1083], ["Ga", 0.6667, 0.3333, 0.1083], ["Ga", 0.8333, 0.6667, 0.1083], ["Ga", 0.8333, 0.1667, 0.1083], ["N", 0.1667, 0.6667, 0.1217], ["N", 0.3333, 1.0, 0.1217], ["N", 0.1667, 0.1667, 0.1217], ["N", 0.3333, 0.5, 0.1217], ["N", 0.5, 0.8333, 0.1217], ["N", 0.5, 0.3333, 0.1217], ["N", 0.6667, 0.6667, 0.1217], ["N", 0.8333, 1.0, 0.1217], ["N", 0.6667, 0.1667, 0.1217], ["N", 0.8333, 0.5, 0.1217], ["N", 0.0, 0.8333, 0.1217], ["N", 1.0, 0.3333, 0.1217], ["Ga", 0.1667, 0.6667, 0.1625], ["Ga", 0.3333, 1.0, 0.1625], ["Ga", 0.1667, 0.1667, 0.1625], ["Ga", 0.3333, 0.5, 0.1625], ["Ga", 0.5, 0.8333, 0.1625], ["Ga", 0.5, 0.3333, 0.1625], ["Ga", 0.6667, 0.6667, 0.1625], ["Ga", 0.8333, 1.0, 0.1625], ["Ga", 0.6667, 0.1667, 0.1625], ["Ga", 0.8333, 0.5, 0.1625], ["Ga", 0.0, 0.8333, 0.1625], ["Ga", 1.0, 0.3333, 0.1625], ["N", 0.0, 0.5, 0.1759], ["N", 0.1667, 0.8333, 0.1759], ["N", 0.0, 0.0, 0.1759], ["N", 0.1667, 0.3333, 0.1759], ["N", 0.3333, 0.6667, 0.1759], ["N", 0.3333, 0.1667, 0.1759], ["N", 0.5, 0.5, 0.1759], ["N", 0.6667, 0.8333, 0.1759], ["N", 0.5, 0.0, 0.1759], ["N", 0.6667, 0.3333, 0.1759], ["N", 0.8333, 0.6667, 0.1759], ["N", 0.8333, 0.1667, 0.1759], ["Ga", 0.0, 0.5, 0.2167], ["Ga", 0.1667, 0.8333, 0.2167], ["Ga", 0.0, 0.0, 0.2167], ["Ga", 0.1667, 0.3333, 0.2167], ["Ga", 0.3333, 0.6667, 0.2167], ["Ga", 0.3333, 0.1667, 0.2167], ["Ga", 0.5, 0.5, 0.2167], ["Ga", 0.6667, 0.8333, 0.2167], ["Ga", 0.5, 0.0, 0.2167], ["Ga", 0.6667, 0.3333, 0.2167], ["Ga", 0.8333, 0.6667, 0.2167], ["Ga", 0.8333, 0.1667, 0.2167], ["N", 0.1667, 0.6667, 0.2301], ["N", 0.3333, 1.0, 0.2301], ["N", 0.1667, 0.1667, 0.2301], ["N", 0.3333, 0.5, 0.2301], ["N", 0.5, 0.8333, 0.2301], ["N", 0.5, 0.3333, 0.2301], ["N", 0.6667, 0.6667, 0.2301], ["N", 0.8333, 1.0, 0.2301], ["N", 0.6667, 0.1667, 0.2301], ["N", 0.8333, 0.5, 0.2301], ["N", 0.0, 0.8333, 0.2301], ["N", 1.0, 0.3333, 0.2301], ["H", 0.3333, 1.0, 0.2513], ["H", 0.1667, 0.1667, 0.2513], ["H", 0.3333, 0.5, 0.2513], ["H", 0.5, 0.8333, 0.2513], ["H", 0.6667, 0.6667, 0.2513], ["H", 0.6667, 0.1667, 0.2513], ["H", 0.8333, 0.5, 0.2513], ["H", 0.0, 0.8333, 0.2513], ["H", 1.0, 0.3333, 0.2513], ["Tb", 0.744, 0.8794, 0.8059], ["O", 0.704, 0.3505, 0.6206], ["O", 0.2519, 0.8414, 0.8499], ["Tb", 0.0421, 0.1998, 0.8233], ["O", 0.5411, 0.4799, 0.8003], ["Tb", 0.6721, 0.6868, 0.8646], ["Tb", 0.379, 0.5346, 0.8151], ["O", 0.2604, 0.1963, 0.7348], ["Mg", 0.1756, 0.2014, 0.9451], ["O", 0.8761, 0.696, 0.6258], ["O", 0.4902, 0.0005, 0.9615], ["O", 0.5139, 0.49, 0.9588], ["Tb", 0.3104, 0.9852, 0.9416], ["O", 0.0173, 0.0245, 0.959], ["Mg", 0.4683, 0.6271, 0.642], ["O", 0.0021, 0.4779, 0.9624], ["Mg", 0.7523, 0.5997, 0.7942], ["O", 0.3857, 0.1623, 0.8504], ["Tb", 0.8876, 0.1476, 0.7591], ["O", 0.5187, 0.5506, 0.7228], ["Tb", 0.2667, 0.48, 0.7182], ["O", 0.6372, 0.2625, 0.8126], ["O", 0.4014, 0.9158, 0.9064], ["O", 0.4825, 0.478, 0.6255], ["O", 0.828, 0.7278, 0.8282], ["O", 0.7104, 0.2607, 0.8915], ["O", 0.1655, 0.0984, 0.6745], ["Tb", 0.0485, 0.8962, 0.6488], ["O", 0.4723, 0.0058, 0.6789], ["O", 0.6901, 0.8431, 0.9606], ["O", 0.9616, 0.5009, 0.9129], ["O", 0.3676, 0.1729, 0.6244], ["O", 0.3246, 0.6641, 0.6257], ["Tb", 0.8123, 0.2915, 0.9374], ["Tb", 0.426, 0.3708, 0.7617], ["Tb", 0.6214, 0.0195, 0.7114], ["O", 0.7896, 0.9664, 0.7272], ["O", 0.0536, 0.2768, 0.7184], ["O", 0.319, 0.1644, 0.9637], ["Mg", 0.0986, 0.4929, 0.8599], ["O", 0.4572, 0.0327, 0.736], ["Tb", 0.3364, 0.8493, 0.6467], ["O", 0.8627, 0.0098, 0.842], ["O", 0.1934, 0.3042, 0.9098], ["O", 0.1823, 0.8455, 0.6787], ["Tb", 0.0589, 0.698, 0.7108], ["Tb", 0.8005, 0.9749, 0.6481], ["O", 0.1826, 0.8545, 0.6211], ["Tb", 0.383, 0.0063, 0.8219], ["Tb", 0.1859, 0.4927, 0.9315], ["Tb", 0.5599, 0.1952, 0.6492], ["O", 0.2582, 0.3325, 0.8371], ["O", 0.1583, 0.5935, 0.7334], ["Mg", 0.1601, 0.4936, 0.6452], ["Mg", 0.8514, 0.0225, 0.9469], ["O", 0.3535, 0.6746, 0.9564], ["O", 0.5569, 0.0054, 0.8533], ["Tb", 0.6264, 0.4282, 0.7057], ["Tb", 0.6831, 0.665, 0.9381], ["O", 0.0377, 0.525, 0.6769], ["Tb", 0.8983, 0.3207, 0.6968], ["Tb", 0.855, 0.3721, 0.8185], ["O", 0.6624, 0.3231, 0.9599], ["Tb", 0.5926, 0.1821, 0.7673], ["Tb", 0.3969, 0.7748, 0.8688], ["Tb", 0.0299, 0.0633, 0.7083], ["O", 0.9468, 0.5386, 0.8508], ["O", 0.3165, 0.5039, 0.6728], ["Tb", 0.3095, 0.2993, 0.6506], ["O", 0.0034, 0.0643, 0.7851], ["O", 0.8442, 0.1682, 0.9659], ["O", 0.1618, 0.3344, 0.6255], ["O", 0.8332, 0.6257, 0.7093], ["Tb", 0.0423, 0.7365, 0.8272], ["O", 0.4029, 0.2034, 0.9121], ["Mg", 0.9893, 0.6328, 0.9456], ["O", 0.2982, 0.4844, 0.7701], ["O", 0.1766, 0.3528, 0.9639], ["Tb", 0.4922, 0.1164, 0.8836], ["O", 0.2037, 0.5783, 0.8217], ["O", 0.9298, 0.566, 0.793], ["O", 0.1491, 0.8051, 0.9604], ["O", 0.5155, 0.0089, 0.6226], ["O", 0.7368, 0.3593, 0.6774], ["O", 0.5675, 0.7488, 0.898], ["O", 0.0168, 0.4929, 0.6208], ["O", 0.5615, 0.4563, 0.8626], ["Tb", 0.3388, 0.3138, 0.8794], ["O", 0.8807, 0.893, 0.6784], ["Tb", 0.5323, 0.8629, 0.9341], ["Tb", 0.3202, 0.0574, 0.7036], ["O", 0.9764, 0.0112, 0.6225], ["O", 0.8416, 0.6579, 0.9613], ["O", 0.7597, 0.2165, 0.7334], ["O", 0.2483, 0.5755, 0.8864], ["O", 0.4528, 0.2638, 0.6811], ["Tb", 0.8712, 0.5153, 0.6452], ["Mg", 0.5055, 0.325, 0.8256], ["Mg", 0.4904, 0.3113, 0.9475], ["O", 0.7512, 0.7464, 0.7717], ["O", 0.7584, 0.0544, 0.9152], ["O", 0.1903, 0.8756, 0.7957], ["O", 0.3843, 0.171, 0.7872], ["O", 0.0944, 0.9119, 0.7285], ["O", 0.784, 0.6582, 0.8997], ["Tb", 0.7391, 0.7451, 0.7282], ["O", 0.7025, 0.0401, 0.7841], ["O", 0.9491, 0.2927, 0.8506], ["Tb", 0.8059, 0.4867, 0.8848], ["O", 0.6306, 0.8037, 0.6264], ["Tb", 0.1265, 0.5436, 0.7785], ["Tb", 0.7739, 0.0993, 0.8713], ["Tb", 0.1714, 0.0235, 0.7691], ["O", 0.6083, 0.364, 0.7477], ["O", 0.7806, 0.1205, 0.6758], ["O", 0.9843, 0.3229, 0.7902], ["O", 0.5439, 0.7335, 0.8332]]}, "structure_after_r2scan": {"lattice_angstrom": [[9.567, 5.524, 0.0], [-9.567, 5.524, 0.0], [0.0, 0.0, 47.94]], "sites_fractional": [["Ga", 1.0, 0.5008, 0.584], ["Ga", 0.1659, 0.8356, 0.5837], ["Ga", 0.9981, 0.0033, 0.585], ["Ga", 0.1645, 0.3324, 0.5874], ["Ga", 0.3272, 0.6638, 0.5858], ["Ga", 0.3361, 0.1649, 0.5865], ["Ga", 0.4967, 0.4929, 0.5876], ["Ga", 0.6527, 0.8214, 0.5873], ["Ga", 0.4985, 0.999, 0.5848], ["Ga", 0.67, 0.3387, 0.5835], ["Ga", 0.8366, 0.6725, 0.5874], ["Ga", 0.8315, 0.1674, 0.5769], ["N", 0.1659, 0.6679, 0.5712], ["N", 0.3346, 0.0012, 0.5711], ["N", 0.1681, 0.168, 0.5729], ["N", 0.3315, 0.4989, 0.5728], ["N", 0.4951, 0.83, 0.5721], ["N", 0.4998, 0.3323, 0.5717], ["N", 0.6646, 0.663, 0.5735], ["N", 0.8233, 0.9938, 0.5727], ["N", 0.6644, 0.1671, 0.5708], ["N", 0.8362, 0.5068, 0.5714], ["N", 0.9988, 0.8375, 0.5717], ["N", 0.0005, 0.3325, 0.571], ["Ga", 0.1675, 0.6674, 0.5309], ["Ga", 0.3334, 0.0008, 0.531], ["Ga", 0.1679, 0.1675, 0.5319], ["Ga", 0.3336, 0.5, 0.532], ["Ga", 0.4991, 0.8324, 0.5315], ["Ga", 0.4991, 0.3335, 0.5314], ["Ga", 0.6663, 0.6653, 0.5323], ["Ga", 0.8316, 0.9965, 0.5307], ["Ga", 0.6641, 0.1666, 0.53], ["Ga", 0.8341, 0.5021, 0.5311], ["Ga", 0.9994, 0.8331, 0.5313], ["Ga", 0.0029, 0.3355, 0.5302], ["N", 0.0, 0.5, 0.5177], ["N", 0.1667, 0.8333, 0.5177], ["N", 0.0, 0.0, 0.5177], ["N", 0.1667, 0.3333, 0.5177], ["N", 0.3333, 0.6667, 0.5177], ["N", 0.3333, 0.1667, 0.5177], ["N", 0.5, 0.5, 0.5177], ["N", 0.6667, 0.8333, 0.5177], ["N", 0.5, 0.0, 0.5177], ["N", 0.6667, 0.3333, 0.5177], ["N", 0.8333, 0.6667, 0.5177], ["N", 0.8333, 0.1667, 0.5177], ["Ga", 0.0, 0.5, 0.4769], ["Ga", 0.1667, 0.8333, 0.4769], ["Ga", 0.0, 0.0, 0.4769], ["Ga", 0.1667, 0.3333, 0.4769], ["Ga", 0.3333, 0.6667, 0.4769], ["Ga", 0.3333, 0.1667, 0.4769], ["Ga", 0.5, 0.5, 0.4769], ["Ga", 0.6667, 0.8333, 0.4769], ["Ga", 0.5, 0.0, 0.4769], ["Ga", 0.6667, 0.3333, 0.4769], ["Ga", 0.8333, 0.6667, 0.4769], ["Ga", 0.8333, 0.1667, 0.4769], ["N", 0.1667, 0.6667, 0.4636], ["N", 0.3333, 1.0, 0.4636], ["N", 0.1667, 0.1667, 0.4636], ["N", 0.3333, 0.5, 0.4636], ["N", 0.5, 0.8333, 0.4636], ["N", 0.5, 0.3333, 0.4636], ["N", 0.6667, 0.6667, 0.4636], ["N", 0.8333, 1.0, 0.4636], ["N", 0.6667, 0.1667, 0.4636], ["N", 0.8333, 0.5, 0.4636], ["N", 0.0, 0.8333, 0.4636], ["N", 1.0, 0.3333, 0.4636], ["Ga", 0.1667, 0.6667, 0.4227], ["Ga", 0.3333, 1.0, 0.4227], ["Ga", 0.1667, 0.1667, 0.4227], ["Ga", 0.3333, 0.5, 0.4227], ["Ga", 0.5, 0.8333, 0.4227], ["Ga", 0.5, 0.3333, 0.4227], ["Ga", 0.6667, 0.6667, 0.4227], ["Ga", 0.8333, 1.0, 0.4227], ["Ga", 0.6667, 0.1667, 0.4227], ["Ga", 0.8333, 0.5, 0.4227], ["Ga", 0.0, 0.8333, 0.4227], ["Ga", 1.0, 0.3333, 0.4227], ["N", 0.0, 0.5, 0.4094], ["N", 0.1667, 0.8333, 0.4094], ["N", 0.0, 0.0, 0.4094], ["N", 0.1667, 0.3333, 0.4094], ["N", 0.3333, 0.6667, 0.4094], ["N", 0.3333, 0.1667, 0.4094], ["N", 0.5, 0.5, 0.4094], ["N", 0.6667, 0.8333, 0.4094], ["N", 0.5, 0.0, 0.4094], ["N", 0.6667, 0.3333, 0.4094], ["N", 0.8333, 0.6667, 0.4094], ["N", 0.8333, 0.1667, 0.4094], ["Ga", 0.0, 0.5, 0.3686], ["Ga", 0.1667, 0.8333, 0.3686], ["Ga", 0.0, 0.0, 0.3686], ["Ga", 0.1667, 0.3333, 0.3686], ["Ga", 0.3333, 0.6667, 0.3686], ["Ga", 0.3333, 0.1667, 0.3686], ["Ga", 0.5, 0.5, 0.3686], ["Ga", 0.6667, 0.8333, 0.3686], ["Ga", 0.5, 0.0, 0.3686], ["Ga", 0.6667, 0.3333, 0.3686], ["Ga", 0.8333, 0.6667, 0.3686], ["Ga", 0.8333, 0.1667, 0.3686], ["N", 0.1667, 0.6667, 0.3552], ["N", 0.3333, 1.0, 0.3552], ["N", 0.1667, 0.1667, 0.3552], ["N", 0.3333, 0.5, 0.3552], ["N", 0.5, 0.8333, 0.3552], ["N", 0.5, 0.3333, 0.3552], ["N", 0.6667, 0.6667, 0.3552], ["N", 0.8333, 1.0, 0.3552], ["N", 0.6667, 0.1667, 0.3552], ["N", 0.8333, 0.5, 0.3552], ["N", 0.0, 0.8333, 0.3552], ["N", 1.0, 0.3333, 0.3552], ["H", 0.3333, 1.0, 0.3339], ["H", 0.1667, 0.1667, 0.3339], ["H", 0.3333, 0.5, 0.3339], ["H", 0.5, 0.8333, 0.3339], ["H", 0.6667, 0.6667, 0.3339], ["H", 0.6667, 0.1667, 0.3339], ["H", 0.8333, 0.5, 0.3339], ["H", 0.0, 0.8333, 0.3339], ["H", 1.0, 0.3333, 0.3339], ["Ga", 0.0027, 0.4928, 0.0004], ["Ga", 0.1612, 0.8238, 0.0001], ["Ga", 0.0038, 0.0018, 0.9982], ["Ga", 0.1684, 0.3366, 0.0019], ["Ga", 0.3369, 0.6663, 0.9963], ["Ga", 0.329, 0.1648, 0.0029], ["Ga", 0.4982, 0.4973, 0.9987], ["Ga", 0.6697, 0.8354, 0.0005], ["Ga", 0.5005, 0.0017, 1.0], ["Ga", 0.668, 0.3322, 0.9992], ["Ga", 0.8362, 0.6645, 0.001], ["Ga", 0.8369, 0.1685, 0.0032], ["N", 0.1704, 0.663, 0.0127], ["N", 0.3294, 0.9949, 0.0131], ["N", 0.1642, 0.1663, 0.0145], ["N", 0.3393, 0.5054, 0.0132], ["N", 0.501, 0.8335, 0.0121], ["N", 0.5012, 0.3329, 0.0131], ["N", 0.6669, 0.6654, 0.0123], ["N", 0.8362, 0.998, 0.0137], ["N", 0.6655, 0.1663, 0.0138], ["N", 0.8353, 0.4968, 0.0133], ["N", 0.0007, 0.8344, 0.0132], ["N", 0.0026, 0.3328, 0.0158], ["Ga", 0.1679, 0.666, 0.0535], ["Ga", 0.3326, 0.9987, 0.054], ["Ga", 0.1652, 0.1663, 0.0546], ["Ga", 0.3348, 0.5018, 0.0537], ["Ga", 0.4993, 0.8327, 0.0534], ["Ga", 0.5009, 0.3342, 0.054], ["Ga", 0.6663, 0.6662, 0.0536], ["Ga", 0.8343, 0.9994, 0.0542], ["Ga", 0.666, 0.1669, 0.0543], ["Ga", 0.8336, 0.4991, 0.054], ["Ga", 0.0005, 0.8344, 0.0539], ["Ga", 0.0007, 0.3339, 0.0553], ["N", 0.0, 0.5, 0.0675], ["N", 0.1667, 0.8333, 0.0675], ["N", 0.0, 0.0, 0.0675], ["N", 0.1667, 0.3333, 0.0675], ["N", 0.3333, 0.6667, 0.0675], ["N", 0.3333, 0.1667, 0.0675], ["N", 0.5, 0.5, 0.0675], ["N", 0.6667, 0.8333, 0.0675], ["N", 0.5, 0.0, 0.0675], ["N", 0.6667, 0.3333, 0.0675], ["N", 0.8333, 0.6667, 0.0675], ["N", 0.8333, 0.1667, 0.0675], ["Ga", 0.0, 0.5, 0.1083], ["Ga", 0.1667, 0.8333, 0.1083], ["Ga", 0.0, 0.0, 0.1083], ["Ga", 0.1667, 0.3333, 0.1083], ["Ga", 0.3333, 0.6667, 0.1083], ["Ga", 0.3333, 0.1667, 0.1083], ["Ga", 0.5, 0.5, 0.1083], ["Ga", 0.6667, 0.8333, 0.1083], ["Ga", 0.5, 0.0, 0.1083], ["Ga", 0.6667, 0.3333, 0.1083], ["Ga", 0.8333, 0.6667, 0.1083], ["Ga", 0.8333, 0.1667, 0.1083], ["N", 0.1667, 0.6667, 0.1217], ["N", 0.3333, 1.0, 0.1217], ["N", 0.1667, 0.1667, 0.1217], ["N", 0.3333, 0.5, 0.1217], ["N", 0.5, 0.8333, 0.1217], ["N", 0.5, 0.3333, 0.1217], ["N", 0.6667, 0.6667, 0.1217], ["N", 0.8333, 1.0, 0.1217], ["N", 0.6667, 0.1667, 0.1217], ["N", 0.8333, 0.5, 0.1217], ["N", 0.0, 0.8333, 0.1217], ["N", 1.0, 0.3333, 0.1217], ["Ga", 0.1667, 0.6667, 0.1625], ["Ga", 0.3333, 1.0, 0.1625], ["Ga", 0.1667, 0.1667, 0.1625], ["Ga", 0.3333, 0.5, 0.1625], ["Ga", 0.5, 0.8333, 0.1625], ["Ga", 0.5, 0.3333, 0.1625], ["Ga", 0.6667, 0.6667, 0.1625], ["Ga", 0.8333, 1.0, 0.1625], ["Ga", 0.6667, 0.1667, 0.1625], ["Ga", 0.8333, 0.5, 0.1625], ["Ga", 0.0, 0.8333, 0.1625], ["Ga", 1.0, 0.3333, 0.1625], ["N", 0.0, 0.5, 0.1759], ["N", 0.1667, 0.8333, 0.1759], ["N", 0.0, 0.0, 0.1759], ["N", 0.1667, 0.3333, 0.1759], ["N", 0.3333, 0.6667, 0.1759], ["N", 0.3333, 0.1667, 0.1759], ["N", 0.5, 0.5, 0.1759], ["N", 0.6667, 0.8333, 0.1759], ["N", 0.5, 0.0, 0.1759], ["N", 0.6667, 0.3333, 0.1759], ["N", 0.8333, 0.6667, 0.1759], ["N", 0.8333, 0.1667, 0.1759], ["Ga", 0.0, 0.5, 0.2167], ["Ga", 0.1667, 0.8333, 0.2167], ["Ga", 0.0, 0.0, 0.2167], ["Ga", 0.1667, 0.3333, 0.2167], ["Ga", 0.3333, 0.6667, 0.2167], ["Ga", 0.3333, 0.1667, 0.2167], ["Ga", 0.5, 0.5, 0.2167], ["Ga", 0.6667, 0.8333, 0.2167], ["Ga", 0.5, 0.0, 0.2167], ["Ga", 0.6667, 0.3333, 0.2167], ["Ga", 0.8333, 0.6667, 0.2167], ["Ga", 0.8333, 0.1667, 0.2167], ["N", 0.1667, 0.6667, 0.2301], ["N", 0.3333, 1.0, 0.2301], ["N", 0.1667, 0.1667, 0.2301], ["N", 0.3333, 0.5, 0.2301], ["N", 0.5, 0.8333, 0.2301], ["N", 0.5, 0.3333, 0.2301], ["N", 0.6667, 0.6667, 0.2301], ["N", 0.8333, 1.0, 0.2301], ["N", 0.6667, 0.1667, 0.2301], ["N", 0.8333, 0.5, 0.2301], ["N", 0.0, 0.8333, 0.2301], ["N", 1.0, 0.3333, 0.2301], ["H", 0.3333, 1.0, 0.2513], ["H", 0.1667, 0.1667, 0.2513], ["H", 0.3333, 0.5, 0.2513], ["H", 0.5, 0.8333, 0.2513], ["H", 0.6667, 0.6667, 0.2513], ["H", 0.6667, 0.1667, 0.2513], ["H", 0.8333, 0.5, 0.2513], ["H", 0.0, 0.8333, 0.2513], ["H", 1.0, 0.3333, 0.2513], ["Tb", 0.7324, 0.8754, 0.8035], ["O", 0.6974, 0.3446, 0.6208], ["O", 0.2288, 0.8509, 0.8517], ["Tb", 0.0213, 0.1825, 0.8255], ["O", 0.5244, 0.4728, 0.8002], ["Tb", 0.6695, 0.7045, 0.8632], ["Tb", 0.3669, 0.533, 0.8152], ["O", 0.2387, 0.18, 0.735], ["Mg", 0.1705, 0.1993, 0.9454], ["O", 0.866, 0.692, 0.6257], ["O", 0.4821, 0.9998, 0.9614], ["O", 0.5126, 0.491, 0.9596], ["Tb", 0.2991, 0.9826, 0.9419], ["O", 0.0117, 0.0223, 0.9593], ["Mg", 0.4603, 0.6235, 0.6416], ["O", 0.0038, 0.4782, 0.9622], ["Mg", 0.738, 0.5889, 0.7941], ["O", 0.3625, 0.1692, 0.8509], ["Tb", 0.8846, 0.1532, 0.7598], ["O", 0.5099, 0.5456, 0.7232], ["Tb", 0.2564, 0.4815, 0.7191], ["O", 0.6135, 0.2577, 0.8142], ["O", 0.3851, 0.9147, 0.9063], ["O", 0.4747, 0.474, 0.6256], ["O", 0.8167, 0.7157, 0.8281], ["O", 0.6893, 0.2565, 0.8908], ["O", 0.1517, 0.0934, 0.6745], ["Tb", 0.0365, 0.8894, 0.6493], ["O", 0.4654, 0.0025, 0.6794], ["O", 0.6853, 0.8468, 0.9606], ["O", 0.9376, 0.5009, 0.9134], ["O", 0.3568, 0.1698, 0.6246], ["O", 0.3178, 0.6606, 0.6252], ["Tb", 0.801, 0.2869, 0.9358], ["Tb", 0.4067, 0.3595, 0.762], ["Tb", 0.6134, 0.0169, 0.7121], ["O", 0.7799, 0.9636, 0.7292], ["O", 0.0454, 0.2785, 0.7201], ["O", 0.3155, 0.1645, 0.9645], ["Mg", 0.0878, 0.4748, 0.8601], ["O", 0.4441, 0.0248, 0.7367], ["Tb", 0.3284, 0.8442, 0.647], ["O", 0.8351, 0.9836, 0.8436], ["O", 0.1676, 0.2957, 0.9108], ["O", 0.175, 0.8442, 0.6794], ["Tb", 0.0478, 0.693, 0.7108], ["Tb", 0.7925, 0.9751, 0.6473], ["O", 0.1755, 0.852, 0.6215], ["Tb", 0.3623, 0.0111, 0.8221], ["Tb", 0.1794, 0.4898, 0.9329], ["Tb", 0.5459, 0.1907, 0.6491], ["O", 0.231, 0.3379, 0.8391], ["O", 0.1474, 0.5924, 0.7346], ["Mg", 0.1525, 0.4927, 0.6451], ["Mg", 0.8473, 0.0263, 0.9471], ["O", 0.3531, 0.6737, 0.9568], ["O", 0.5292, 0.0032, 0.8517], ["Tb", 0.613, 0.4201, 0.7065], ["Tb", 0.6866, 0.6676, 0.9404], ["O", 0.0303, 0.5247, 0.6774], ["Tb", 0.8891, 0.3204, 0.6976], ["Tb", 0.8342, 0.3536, 0.8197], ["O", 0.6566, 0.322, 0.9601], ["Tb", 0.5774, 0.1734, 0.7684], ["Tb", 0.3753, 0.7725, 0.8665], ["Tb", 0.0146, 0.0619, 0.7082], ["O", 0.935, 0.5234, 0.8515], ["O", 0.3094, 0.5061, 0.673], ["Tb", 0.2974, 0.2954, 0.6511], ["O", 0.9799, 0.0499, 0.7865], ["O", 0.8465, 0.1754, 0.966], ["O", 0.1528, 0.3332, 0.6254], ["O", 0.8225, 0.6153, 0.7072], ["Tb", 0.0286, 0.7249, 0.8281], ["O", 0.3884, 0.2115, 0.9125], ["Mg", 0.9839, 0.6292, 0.9459], ["O", 0.2862, 0.483, 0.7704], ["O", 0.1838, 0.3546, 0.9648], ["Tb", 0.4686, 0.1156, 0.8835], ["O", 0.1984, 0.5923, 0.8235], ["O", 0.9119, 0.5486, 0.7938], ["O", 0.1432, 0.8003, 0.9613], ["O", 0.5082, 0.0047, 0.6229], ["O", 0.7224, 0.3481, 0.6778], ["O", 0.5668, 0.7912, 0.8915], ["O", 0.0085, 0.4928, 0.6214], ["O", 0.5408, 0.4684, 0.8622], ["Tb", 0.3218, 0.324, 0.8801], ["O", 0.8624, 0.8858, 0.6784], ["Tb", 0.5236, 0.8639, 0.9329], ["Tb", 0.3072, 0.0522, 0.7041], ["O", 0.9728, 0.0105, 0.6227], ["O", 0.8416, 0.657, 0.9627], ["O", 0.7483, 0.2149, 0.7344], ["O", 0.2418, 0.5663, 0.8865], ["O", 0.4382, 0.257, 0.6819], ["Tb", 0.8593, 0.5112, 0.6459], ["Mg", 0.4966, 0.3332, 0.828], ["Mg", 0.4846, 0.3117, 0.9476], ["O", 0.7454, 0.7368, 0.7708], ["O", 0.7471, 0.0594, 0.9167], ["O", 0.1733, 0.8612, 0.7951], ["O", 0.3596, 0.1595, 0.7867], ["O", 0.0629, 0.8985, 0.7282], ["O", 0.7654, 0.6594, 0.8996], ["Tb", 0.7364, 0.7423, 0.727], ["O", 0.6989, 0.052, 0.7857], ["O", 0.9246, 0.271, 0.852], ["Tb", 0.7872, 0.4851, 0.884], ["O", 0.623, 0.7996, 0.6262], ["Tb", 0.1129, 0.5447, 0.7802], ["Tb", 0.7389, 0.0723, 0.8718], ["Tb", 0.145, 0.007, 0.7691], ["O", 0.5943, 0.3571, 0.7489], ["O", 0.7834, 0.1179, 0.6779], ["O", 0.981, 0.3197, 0.7928], ["O", 0.5334, 0.736, 0.8303]]}, "definitions": "The barrier for holes is the channel's valence edge less the insulator's, and that for electrons is the insulator's conduction edge less the channel's. By our own rule, the glass's valence edge passes over one filled level for every 20 anions, which in oxides usually puts it 0.2 to 0.7 eV under the highest, and with nitrogen can put it further. Its conduction edge passes over up to as many empty levels that are spread over fewer than ten atoms.", "run_times": ["r²SCAN and HSE06 on the channel's crystal in our DFT code (4 atoms): 11 s on 16 vCPUs (Intel Xeon).", "melt, quench and vibrations of the glass with PET-MAD, 6 runs (96 atoms): 1,300 to 1,656 s each on 4 vCPUs (AMD EPYC).", "r²SCAN relaxation of the glass in our DFT code, 6 runs (96 atoms): 92 to 637 s each on 16 vCPUs (AMD EPYC, Intel Xeon).", "levels of the glass in our DFT code, once with HSE06 and twice with dielectric-dependent PBE0, 6 runs (96 atoms): 209 to 349 s each on 16 vCPUs (AMD EPYC, Intel Xeon).", "melt and quench of the insulator on the channel with PET-MAD, 10 runs (285 atoms): 995 to 2,160 s each on 16 vCPUs (AMD EPYC, Intel Xeon).", "r²SCAN relaxation of the stack in our DFT code, 10 runs (375 atoms): 331 to 1,245 s each on 16 vCPUs (AMD EPYC, Intel Xeon)."]}